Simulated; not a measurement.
{"formula": "FrPbF5", "space_group": "Imma", "property": "effective masses", "method": {"name": "r²SCAN without spin–orbit coupling or phonons, as the bare bands' conductivity masses, averaged over each edge's carriers at 300 K", "program": "The DFT code and BoltzTraP2 26.3.1", "known_error": "Without spin–orbit coupling, masses in compounds of Tl, Pb, Bi, Po or At can be far off, and in our tests on two lead chalcogenides were about four times the measured ones or more."}, "notes": ["A carrier's mass is the harmonic mean over directions.", "The distance to the next band is the least at one k-point, among the states within 0.1 eV of the edge.", "Spin–orbit coupling on its heavy atoms can change the masses markedly.", "The remaining notes are on the crystal's structure and ground state.", "Nearly all the compounds of Fr from which the hull is built are copies of like elements' compounds, so a missing competing phase is likelier than usual.", "The gap of a halide in r²SCAN is typically 25 to 35% too narrow, by our tests.", "With spin–orbit coupling a gap in r²SCAN is usually too narrow, so it needn't be nearer the real one than the gap without."], "structure": {"cell": {"a": 8.531, "b": 8.691, "c": 8.57}, "sites": [["Fr", "4e", 0, 0.25, 0.7217], ["Pb", "4c", 0.25, 0.25, 0.25], ["F", "4e", 0, 0.25, 0.3089], ["F", "8g", 0.25, 0.0155, 0.25], ["F", "8i", 0.2068, 0.25, 0.0165]], "relaxed_in": "r²SCAN", "starting_structure": "a guess, made by putting other elements into another crystal's structure, with its cell estimated from like compounds, by learned potentials and a fit to DFT's volumes"}, "values": {"electron_mass_mₑ": 0.86, "electron_masses_by_direction_mₑ": {"along a": 0.66, "along c": 0.98, "along b": 1.0}, "electron_density_of_states_mass_mₑ": 0.84, "effective_density_of_conduction_states_at_300_K_per_cm3": 1.9e+19, "conduction_bottom_at": "Γ", "distance_to_the_next_conduction_band_eV": 1.44, "hole_mass_mₑ": 2.6, "hole_masses_by_direction_mₑ": {"along b": 2.0, "along c": 2.2, "along a": 4.9}, "hole_density_of_states_mass_mₑ": 2.4, "effective_density_of_valence_states_at_300_K_per_cm3": 9.2e+19, "valence_top_at": "Γ", "distance_to_the_next_valence_band_eV": 0.06}, "ground_state": {"method": "r²SCAN", "program": "dft", "energy_above_hull_meV_per_atom": 0, "magnetic_order": "none"}, "notes_on_the_results": {"notes": ["The remaining notes are on the crystal's structure and ground state.", "The crystal's relaxation began in space group C2/c with 14 atoms in the primitive cell, and ended within 0.03 Å of the higher symmetry of space group Imma."]}, "run_times": {"this_property": ["r²SCAN single point with band energies, 5 runs (14 atoms, 3×3×3 k-mesh): from 12 s (bands at 55 k-points) to 44 s (bands at 320 k-points) on 16 vCPUs (Intel Xeon), summing to 2.3 min.", "BoltzTraP2, band interpolation and Boltzmann transport (14 atoms, 7 bands, 403 irreducible k-points): 5 s on 4 vCPUs (AMD EPYC).", "Together these used 37 vCPU-minutes."]}}